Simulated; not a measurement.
{"formula": "CsMnSn3O8", "space_group": "P1", "property": "magnetic ground state among collinear orders", "method": {"name": "r²SCAN+U (U = 1.7 eV on Mn)", "program": "dft", "known_error": "On oxides and halides with a U in our tests, it told rightly whether a magnet has a net moment or is an antiferromagnet in 158 of 184, missed measured ordered moments by 0.3 μB on average, and gave an order to 10 of 11 that really have none. Its competing phases and elements may have used any of our builds. Put on one zero, their energies agreed within 0.13 meV per atom in nine of ten, but about one magnetic run in fifty ended in another state."}, "notes": ["The moments are spins alone, and a site's is that within a sphere whose radius is about 0.4 of its atom's shortest bond.", "A label such as O1 counts that element's sites, in the structure's order.", "The values with spin–orbit coupling rest on a further run, with no atom moved and the spins started along c. All the others leave it out.", "In our tests on oxides, the gap in r²SCAN with a U missed measured ones by 0.5 eV on average, and was about as often too wide as too narrow."], "caution": "Some of these results are doubtful; see the notes after them.", "values": {"magnetic_order": "antiferromagnetic", "kind_of_order_is_decided_in_this_method": true, "net_moment_μB_per_formula_unit": 0.0, "site_moments_μB": {"Mn": [3.35, -3.35], "O1": [0.04, -0.04], "O6": [0.07, -0.07]}, "with_spin_orbit": {"sizes_of_spin_moments_μB": {"Mn": 3.35}}, "without_it_on_the_same_k_points": {"sizes_of_spin_moments_μB": {"Mn": 3.35}}, "list_of_orders": [{"order": "the ground state's order (spins opposed in all of the Mn–Mn pairs at 3.23 Å, none at 7.51 Å and none at 7.60 Å)", "energy_meV_per_magnetic_atom": -3.8}, {"order": "spins opposed in all of the Mn–Mn pairs at 3.23 Å, all at 7.51 Å and none at 7.60 Å", "energy_meV_per_magnetic_atom": -3.8}, {"order": "spins opposed in all of the Mn–Mn pairs at 3.23 Å, all at 7.51 Å and all at 7.60 Å", "energy_meV_per_magnetic_atom": -3.7}, {"order": "spins opposed in all of the Mn–Mn pairs at 3.23 Å, none at 7.51 Å and all at 7.60 Å", "energy_meV_per_magnetic_atom": -3.7}, {"order": "parallel spins", "energy_meV_per_magnetic_atom": 0}]}, "structure": {"cell": {"a": 3.224, "b": 7.513, "c": 7.601, "alpha": 87.73, "beta": 79.75, "gamma": 78.7}, "sites": [["Cs", "1a", 0, 0, 0], ["Mn", "1a", 0.3583, 0.5158, 0.8158], ["Sn", "1a", 0.1796, 0.1986, 0.5174], ["Sn", "1a", 0.6724, 0.4942, 0.1719], ["Sn", "1a", 0.865, 0.8143, 0.4953], ["O", "1a", 0.0142, 0.3866, 0.7058], ["O", "1a", 0.0511, 0.6301, 0.2923], ["O", "1a", 0.2868, 0.3668, 0.0455], ["O", "1a", 0.3553, 0.9553, 0.368], ["O", "1a", 0.3581, 0.7059, 0.6268], ["O", "1a", 0.6581, 0.6469, 0.9456], ["O", "1a", 0.6927, 0.2992, 0.3695], ["O", "1a", 0.6929, 0.0574, 0.6403]], "relaxed_in": "r²SCAN+U (U = 1.7 eV on Mn)", "starting_structure": "a guess, made by putting other elements into another crystal's structure, and relaxing or resizing it with learned potentials"}, "ground_state": {"method": "r²SCAN+U", "program": "dft", "energy_above_hull_meV_per_atom": 0}, "notes_on_the_results": {"notes": ["By their coarse meshes of k-points, the list's energies can be several meV off.", "Spins are opposed in all of the Mn–Mn pairs at 3.22 Å. The spins form alternating (100) layers, 3.1 Å apart.", "This is the lowest state found from ten collinear starts. The list's distances and energies, per Mn, are from rougher runs with fewer k-points, on the structure relaxed from parallel spins. With the two compared states relaxed and with the full k-points, this state lies 4.7 meV per Mn below parallel spins. The list leaves out further states, from −0.8 up.", "The electrons with a U may settle in several states, and this is the lowest that a search found in this cell."]}}